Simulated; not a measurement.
{"formula": "SnO", "space_group": "P4/nmm", "property": "dilute substitutional solute", "of": {"solute": "Al"}, "method": {"name": "r²SCAN+rVV10 supercell, relaxed in a fixed cell and corrected for its strain", "program": "dft", "known_error": "In pure non-magnetic metals, plain r²SCAN missed 22 measured heats of solution by 0.13 eV on average and up to 0.5, 32 changes of volume by 0.6 Å³ and up to 3.8, with transition metals' the worst, and 18 bindings with a vacancy by 0.07 eV and up to 0.2, and all three heats at saturation were 0.3 to 0.7 eV too high; no compound was checked."}, "notes": ["One atom of Al took the place of one of Sn or O in a supercell of 64 atoms that repeats every 10.7 Å, and the atoms were relaxed in the fixed cell. Each of two unlike sites was calculated.", "No site between the atoms was calculated. Each relaxation kept its starting symmetry, so a lower form with less would have been missed. Zero-point motion and the entropy of vibrations are left out.", "The values leave out spin–orbit coupling."], "caution": "Some of these results are doubtful; see the notes after them.", "structure": {"origin_choice": 2, "cell": {"a": 3.794, "c": 4.767}, "sites": [["Sn", "2c", 0.25, 0.25, 0.2403], ["O", "2a", 0.75, 0.25, 0]], "relaxed_in": "r²SCAN+rVV10", "starting_structure": "a measured one from the Crystallography Open Database"}, "values": {"replaces": "Sn", "heat_of_solution_from_its_element_eV": -1.41, "chemical_potential_of_the_replaced_atom_for_that_heat_from_its_element_eV": 0.0, "heat_of_solution_at_saturation_eV": 2.62, "change_of_volume_Å3_per_solute_atom": -8.0, "strongest_binding_with_a_neighbouring_vacancy_eV": 0.99, "that_vacancy_is_of": "Sn"}, "ground_state": {"method": "r²SCAN+rVV10", "program": "dft", "energy_above_hull_meV_per_atom": 39, "magnetic_order": "none"}, "notes_on_the_results": {"notes": ["Its heat of solution on Sn is −1.41 eV, counted from fcc Al (space group Fm-3m), so dissolving it gives off heat. That is for the growth of the host that favours the solute most, with a chemical potential, counted from the element at 0 K, of 0.00 eV for Sn, in equilibrium with solid SnO₂ from the Materials Project. It would be 4.95 eV on O, in the growth that favours each. At saturation the heat on Sn is 2.62 eV, with chemical potentials, counted from the elements at 0 K, of −4.03 eV for Al and 0.00 eV for Sn, in equilibrium with elemental Sn and solid Al₂O₃ from the Materials Project. The higher that is, the less dissolves. The host lies 39 meV per atom above its competing phases, which set the chemical potentials. Its own atoms' are on average that much higher, and one element's may be several times that, which would shift the heats.", "Relaxing moves the nearest atoms: 4 O by 0.05 Å inwards on average. By the cell's stress and the host's bulk modulus, each atom of Al would shrink the crystal by 8.0 Å³, or 47% of a mean atom's volume. For the fixed cell's strain, 0.01 eV has been taken off its energy there. No moment was put on the solute.", "Its binding energy with a vacancy of Sn at 3.53 Å is 0.99 eV, so they attract. There the Al, which is on Sn, moves 0.73 Å towards the empty site, which is 21% of the way. With other neighbours it is 0.83 eV for Sn at 3.79 Å, 0.59 eV for Sn at 3.65 Å and −0.33 eV for O at 2.22 Å. Each is counted from the solute and the vacancy in cells of their own, with every cell corrected for its strain. A lone vacancy takes 1.37 eV on O and 1.63 eV on Sn, in the growth for which the heat of solution is given.", "Only the neutral solute was calculated. The host's bands only touch or overlap slightly, so the real crystal may have a gap, and a charged solute may then cost less.", "The remaining notes are on the crystal's structure and ground state.", "Only estimates put some other structures of this formula higher, so one may still be lower. They rest partly on a stored DFT result in the DFT code's r²SCAN+rVV10, and partly on structures that a learned potential relaxed, and DFT didn't.", "The ground state's bands, in r²SCAN+rVV10, touch or overlap only slightly, and that functional can close a real gap."]}, "run_times": {"this_property": ["Choice of a supercell: 3 s on 16 vCPUs (AMD EPYC).", "r²SCAN+rVV10 single point, 3 runs (4 atoms, 576 k-points): 5 s each on 4 vCPUs, summing to 15 s.", "r²SCAN+rVV10 single point, 16 runs: from 34 s (63 atoms, 16 k-points, spin-polarised) to 2.9 min (63 atoms, 36 k-points) on 16 vCPUs, summing to 17 min.", "r²SCAN+rVV10 relaxation in a fixed cell, 17 runs (16 k-points): from 28 s (64 atoms, 4 steps) to 4.5 min (63 atoms, spin-polarised, 5 steps) on 16 vCPUs, summing to 18 min.", "Together these used 9.3 vCPU-hours.", "Its runs, timed or not, include those on the perfect crystal, but not any shared ones behind its elements' energies and its competing phases."]}}